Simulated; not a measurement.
{"formula": "Cu2GaAlS4", "space_group": "I-4", "property": "Raman spectrum", "method": {"name": "harmonic modes at Γ, from force constants, Born charges and Raman tensors by perturbation theory in r²SCAN, with Placzek's formula for a powder's areas at 532 nm and 300 K, off resonance", "program": "The DFT code, with our own scripts for the modes, their symmetries and their areas", "known_error": "In our tests on 40 insulators, half of 110 measured Raman lines were met within 1.4%, and nine in ten within 7%; the line of largest area was the one that is measured strongest in 8 of 10 crystals (whose spectra we took from memory), and no efficiency was set against a measured one."}, "notes": ["Strongest means of largest area. Widths aren't calculated, and a narrow line may stand taller.", "Only a few kinds of bond are examined in naming a mode's motion, so it may also stretch others.", "The remaining notes are on the crystal's structure and ground state.", "r²SCAN puts Cu's and Ag's filled d levels too high, so such a compound's gap is typically 0.6 to 1.1 eV too narrow, and can close."], "caution": "Some of these results are doubtful; see the notes after them.", "values": {"lines_allowed_by_symmetry": 15, "strongest_line_cm-1": 314, "strongest_line_percent_of_area": 52, "strongest_line_efficiency_1e-9_per_cm_per_sr": 2600, "total_efficiency_1e-9_per_cm_per_sr": 5000, "lines": [{"frequency_cm-1": 83, "symmetry": "E", "area_percent_of_strongest": 2, "kinetic_energy_and_motion": "Cu 78%, S 15%"}, {"frequency_cm-1": 102, "symmetry": "B", "area_percent_of_strongest": 1, "kinetic_energy_and_motion": "Cu 63%, Ga 26%"}, {"frequency_cm-1": 113, "symmetry": "B", "area_percent_of_strongest": "<1", "kinetic_energy_and_motion": "Cu 72%"}, {"frequency_cm-1": 131, "symmetry": "E", "area_percent_of_strongest": "<1", "kinetic_energy_and_motion": "Cu 43%, Ga 32%, S 16%"}, {"frequency_cm-1": 190, "symmetry": "E", "area_percent_of_strongest": 20, "kinetic_energy_and_motion": "S 34%, Cu 28%, Al 20%"}, {"frequency_cm-1": 227, "symmetry": "B", "area_percent_of_strongest": 11, "kinetic_energy_and_motion": "S 41%, Ga 29%, Cu 16%"}, {"frequency_cm-1": 269, "symmetry": "E", "area_percent_of_strongest": 25, "kinetic_energy_and_motion": "S 82%"}, {"frequency_cm-1": 271, "symmetry": "B", "area_percent_of_strongest": 14, "kinetic_energy_and_motion": "S 75%"}, {"frequency_cm-1": 295, "symmetry": "A", "area_percent_of_strongest": 4, "kinetic_energy_and_motion": "S 100%"}, {"frequency_cm-1": 314, "symmetry": "A", "area_percent_of_strongest": 100, "kinetic_energy_and_motion": "S 100%"}, {"frequency_cm-1": 342, "symmetry": "E", "area_percent_of_strongest": 4, "kinetic_energy_and_motion": "S 73%, Ga 24%; stretches Ga–S"}, {"frequency_cm-1": 359, "symmetry": "B", "area_percent_of_strongest": 5, "kinetic_energy_and_motion": "S 81%, Ga 18%; stretches Ga–S"}, {"frequency_cm-1": 361, "symmetry": "A", "area_percent_of_strongest": 6, "kinetic_energy_and_motion": "S 100%"}, {"frequency_cm-1": 433, "symmetry": "E", "area_percent_of_strongest": 2, "kinetic_energy_and_motion": "Al 57%, S 43%; stretches Al–S"}, {"frequency_cm-1": 437, "symmetry": "B", "area_percent_of_strongest": "<1", "kinetic_energy_and_motion": "Al 54%, S 46%; stretches Al–S"}], "optical_modes_by_where_symmetry_allows_them": {"Raman": "3A", "Raman and infrared": "6B + 6E"}, "mean_electronic_permittivity": 6.65}, "structure": {"cell": {"a": 5.308, "c": 10.49}, "sites": [["Cu", "2a", 0, 0, 0], ["Cu", "2c", 0, 0.5, 0.25], ["Ga", "2b", 0, 0, 0.5], ["Al", "2d", 0, 0.5, 0.75], ["S", "8g", 0.2466, 0.2521, 0.626]], "relaxed_in": "r²SCAN", "starting_structure": "a calculated one from the Materials Project"}, "ground_state": {"method": "r²SCAN", "program": "dft", "energy_above_hull_meV_per_atom": 1, "magnetic_order": "none"}, "notes_on_the_results": {"notes": ["In the vibration at 314 cm⁻¹, with the largest move of an atom taken as 0.1 Å, the first-order changes of length include +0.05 Å for Al–S (2.27 Å long), +0.07 Å for Ga–S (2.29 Å long) and −0.07 to −0.05 Å for Cu–S (2.30 Å long).", "For the three strongest lines, the sites with at least 15% of the kinetic energy are: S (100%) in the A line at 314 cm⁻¹; S (82%) in the E line at 269 cm⁻¹; S (34%), Al (20%), Cu2 (19%) and Ga (18%) in the E line at 190 cm⁻¹. An element's sites are numbered in the structure's order.", "With a least direct gap of only 1.71 eV in r²SCAN, the Raman strengths are rough, and in our test a gap of 1.2 eV gave ZnO the wrong strongest line. They grow fast as a gap narrows, so any error in the gap shows in them, and a laser of 2.33 eV that is near the real gap, or above it, gives other strengths, by resonance.", "Polar modes are given at their transverse frequencies, with only the Raman area that is scattered within about 15 cm⁻¹ of those. Their longitudinal and oblique waves scatter at other frequencies, up to 469 cm⁻¹, and are left out of the lines, the total and the shares.", "A separate calculation of its harmonic spectrum, by frozen waves, found no imaginary mode at its own wavevectors."]}, "run_times": {"this_property": ["r²SCAN DFPT Γ-point phonons, permittivity and Born charges with their ground state (8 atoms, 5×5×5 k-mesh, further k-points of its own for the field's response): 29 s on 16 vCPUs (AMD EPYC).", "r²SCAN DFPT Raman tensors and χ⁽²⁾ with their ground state (8 atoms, 5×5×5 k-mesh, 9×9×9 k-mesh for the density and further k-points of its own for the field's response): 2.4 min on 16 vCPUs (AMD EPYC).", "Together these used 46 vCPU-minutes."]}}